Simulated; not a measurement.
{"formula": "Ca2Pd3O8", "space_group": "C2/m", "property": "band gap", "method": {"name": "HSE06, without phonons or spin–orbit coupling, but for the values that name the coupling", "program": "dft", "known_error": "We have no test on such crystals, and in our tests on nine compounds of Pd, Pt or Ir without moments, none an oxide, fluoride or chloride, HSE06 missed the measured gap by 0.3 eV on average, either way."}, "notes": ["If this gap lies between the filled and the empty d levels of Pd, excitations within that shell can absorb light far below it.", "HSE06's band edges were sought on its k-mesh, at points where the ground state's bands lie at or near their edges, and where its own levels pointed to a narrower gap. So a place that symmetry doesn't fix is usually taken from those bands, and is only rough.", "Coordinates of k are in the reciprocal axes of the conventional cell."], "values": {"band_gap_eV": 2.82, "gap_type": "indirect", "valence_top_at": "near k = (0.55, 0, 0.4)", "conduction_bottom_at": "near k = (0, 0.4, 0.5)", "least_direct_gap_eV": 2.97, "least_direct_gap_at": "near k = (0, 0.4, 0.25)", "band_gap_with_spin_orbit_eV": 2.82}, "structure": {"cell": {"a": 11.07, "b": 6.129, "c": 5.191, "beta": 109.93}, "sites": [["Ca", "4i", 0.2791, 0, 0.8422], ["Pd", "2a", 0, 0, 0], ["Pd", "4h", 0, 0.2538, 0.5], ["O", "4i", 0.099, 0, 0.4069], ["O", "4i", 0.3964, 0, 0.5549], ["O", "8j", 0.1078, 0.2234, 0.8958]], "relaxed_in": "r²SCAN", "starting_structure": "a calculated one from the Open Quantum Materials Database"}, "ground_state": {"method": "r²SCAN", "program": "dft", "energy_above_hull_meV_per_atom": 5, "band_gap_eV": 1.43, "magnetic_order": "none"}, "notes_on_the_results": {"notes": ["Spin–orbit coupling doesn't change the gap in r²SCAN on this structure, and so is taken not to change HSE06's.", "The remaining notes are on the crystal's structure and ground state.", "The crystal lies 5 meV per atom above another structure of this formula, one built by analogy with a form of Ca₂Pt₃O₈, in space group R-3m."]}, "run_times": {"this_property": ["HSE06 single point with band energies (13 atoms, 100 k-points, bands at 7 k-points): 27 s on 16 vCPUs (AMD EPYC).", "r²SCAN+SOC single point with band energies (13 atoms, 60 k-points, with a search for the band edges over many further k-points): 12 s on 16 vCPUs (AMD EPYC).", "Together these used 10 vCPU-minutes.", "Of these, the runs added for a study of the band edges with spin–orbit coupling (methods run: r²SCAN+SOC) used 3.2 vCPU-minutes.", "A calculation may also rest on runs that weren't added for it."]}}